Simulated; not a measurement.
{"formula": "Sc2Hf3TiN6", "space_group": "C2/m", "property": "Bader charges", "method": {"name": "r²SCAN, with Bader's analysis of the density", "program": "our DFT code", "known_error": "In our tests on over 100 crystals, our DFT code's and VASP's mean charges of an element differed by 0.01 e in the median, and by about 0.3 e at most, in perchlorates, where our DFT code's match a calculation with all the electrons."}, "notes": ["A Bader charge is not an oxidation state: in a salt it's usually smaller, and in an alloy it also counts how the atoms share the space.", "Our own script averages the atoms' charges, and gives any maximum of the density on a bond between two like atoms of a non-metal or metalloid to those atoms.", "Electrons between the atoms, as in an electride, count as an atom's unless the density has a maximum there.", "The values leave out spin–orbit coupling."], "structure": {"cell": {"a": 13.783, "b": 3.166, "c": 6.318, "beta": 103.02}, "sites": [["Sc", "4i", 0.3349, 0, 0.1699], ["Hf", "2a", 0, 0, 0], ["Hf", "4i", 0.3351, 0, 0.6638], ["Ti", "2c", 0, 0, 0.5], ["N", "4i", 0.1656, 0, 0.0865], ["N", "4i", 0.1663, 0, 0.582], ["N", "4i", 0.4994, 0, 0.7483]], "relaxed_in": "r²SCAN", "starting_structure": "a calculated one from the Alexandria database"}, "values": {"mean_charges_e": {"Sc": 1.78, "Hf": 2.15, "Ti": 1.72, "N": -1.96}, "mean_basin_volumes_Å3": {"Sc": 8.7, "Hf": 10.7, "Ti": 8.9, "N": 12.7}}, "ground_state": {"method": "r²SCAN", "program": "our DFT code", "energy_above_hull_meV_per_atom": 21, "magnetic_order": "none"}, "run_times": {"this_property": ["Our DFT code, r²SCAN single point with Bader charges (12 atoms, 756 k-points): 22 s on 16 vCPUs (AMD EPYC)."]}}